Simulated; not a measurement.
{"material": "amorphous SiO₂/largely crystalline HfO₂ with an oxide layer of 75% Ga and 25% Sm", "family": "dipole layers between amorphous silica and largely crystalline hafnia", "design": {"dopant": "Ga", "codopant": "Sm", "share": 25}, "added_cations_1e14_per_cm2": {"Ga": 5.44, "Sm": 1.81}, "method": "Learned potentials made this structure. NEP89 quenched the two films, and PET-MAD relaxed them, and then, with every mass set to 25 u, melted the middle of the stack at 5000 K, held it at 3200 K for 4.5 ps, cooled it to 1400 K in 9 ps and then to 100 K, and relaxed it. r²SCAN in our DFT code at 500 eV (PAW, Γ point, dipole correction) then relaxed it for up to 12 steps, towards 0.12 eV/Å. Atoms tagged 0 stayed where the potentials put them, and those tagged 2 moved as one body. The undoped stacks' and crystalline oxides' values were calculated beforehand in our DFT code, with the same PAW files. A threshold shift is the vacuum step of a blank, which is the same stack with a layer of HfO₂, less this stack's. The learned potential is poor for open 4f shells, so it melted Y in place of Sm, and only the DFT relaxation tells the two apart. There Sm is trivalent, with its 4f electrons held in the core, so their levels are left out of the gap.", "check_against_measurements": "This method missed its check: for six elements, differences between mean shifts were 0.32 V off, where 0.25 was allowed and predicting no change gives 0.44. That supports a large change's direction, and not its size. The other quantities are unchecked. No measured shift was compared for Ga. No measured shift was compared for Sm.", "limits": "There is no silicon channel, gate metal or fixed charge, and the layer was put at the interface by hand. The potentials have no explicit long-range electrostatics. PET-MAD's energies favour large dipoles more than r²SCAN's do, so it probably exaggerates differences between layers. The slab's free faces can set its gap. The melt's height is fixed by an assumed volume for each oxide, which the added thickness mostly repeats.", "note": "This is one small glass. Its step scatters from glass to glass by 0.6 to 1.2 V, depending on the layer, so only the mean of many is a prediction. A state's shares are as our DFT code divides it among the atoms, and another division would give other shares.", "caution": "Some of these results are doubtful; see the notes after them.", "zero_of_the_shifts": "The blank only adds HfO₂ to HfO₂, which should shift nothing, yet its vacuum step lies 0.26 ± 0.05 V from that of the stack with no layer, for an unknown cause. So the zero of these shifts is unsure by about that much, and those from the blank were mostly more negative than the measured ones. This layer's mean shift is negative from the blank and positive from the stack with no layer, so the calculation doesn't show which way it moves a threshold.", "threshold_shift_of_all_cells_V": {"mean": -0.118, "standard_error": 0.086, "cells": 127, "mean_from_the_stack_with_no_layer": 0.145}, "r2SCAN": {"vacuum_step_hafnia_less_silica_eV": -1.236, "slab_gap_eV": 3.693, "highest_filled_state_shares": {"O": 0.95, "Si": 0.0, "Hf": 0.05, "Ga": 0.0, "Sm": 0.0}, "lowest_empty_state_shares": {"O": 0.58, "Si": 0.04, "Hf": 0.12, "Ga": 0.22, "Sm": 0.04}, "threshold_shift_V": 0.488, "largest_force_left_eV_per_angstrom": 0.09, "dopants": {"Ga": {"effective_coordination_number": 4.0, "oxygen_bond_angstrom": 1.873, "share_of_its_oxygens_on_Si": 0.5, "share_of_its_oxygens_on_Hf": 0.55}, "Sm": {"effective_coordination_number": 5.96, "oxygen_bond_angstrom": 2.359, "share_of_its_oxygens_on_Si": 0.15, "share_of_its_oxygens_on_Hf": 0.77}}, "Si_O_Si_bridges": 42, "oxygens_on_one_Si": 13, "O_O_bonds": 0}, "structure_from_the_learned_potentials": {"cell_angstrom": [10.5, 10.5, 29.0], "elements": "O Si Si O Si Si O O O O O O O O Si Si O Si O O Si O Si O O O O O O O O O Si Si Si Si O Si O O O O O O O O O Si Si Si O O Si O Si Si Si O O Si O Si O O O O O O O O Si O O O O Hf O Hf Hf O O Hf O O Hf O O O O O O O O O Hf O O O O Hf Hf O Hf Hf Hf O O Hf O Hf O O Hf Hf Hf O Hf O Hf Hf O Hf O O O O O O O O O O O O Hf O O Hf O O Hf Hf O O Ga O Ga Ga O O O O O O Sm Ga O Ga Sm O O O Ga O", "tags": "00111101010010011110101010000111100000111001111110000100010111100000100121211221211121122222111212121221122221222221121211111112212111122221121211111111111111111111", "positions_angstrom": [[3.792, 8.636, 7.844], [7.759, 6.128, 6.111], [9.744, 0.969, 9.478], [4.504, 10.129, 12.418], [10.46, 8.717, 9.101], [1.124, 8.591, 12.08], [2.529, 9.743, 5.915], [4.061, 5.334, 10.081], [0.84, 8.974, 7.718], [9.663, 7.33, 9.16], [9.82, 1.981, 8.247], [0.315, 0.647, 6.227], [0.701, 8.816, 10.532], [5.934, 2.507, 5.821], [5.158, 8.145, 8.586], [3.851, 0.809, 13.326], [8.726, 1.48, 10.657], [3.187, 1.116, 9.232], [5.606, 9.302, 17.476], [5.305, 6.587, 8.203], [9.321, 7.794, 16.362], [7.894, 6.068, 7.722], [3.537, 5.381, 11.631], [7.062, 10.428, 5.775], [6.71, 3.023, 9.897], [6.581, 5.103, 5.663], [7.075, 1.338, 7.973], [5.059, 8.904, 5.538], [7.426, 7.683, 5.702], [4.906, 8.419, 10.197], [2.749, 8.386, 11.919], [6.232, 0.566, 10.523], [7.709, 3.975, 10.766], [0.003, 4.905, 6.25], [1.467, 10.311, 7.0], [2.9, 5.617, 6.044], [6.392, 8.9, 7.843], [5.436, 4.038, 6.128], [3.498, 3.836, 12.152], [2.019, 5.897, 11.785], [8.69, 4.893, 9.863], [0.161, 3.307, 6.097], [8.515, 2.015, 5.924], [4.504, 6.112, 12.785], [7.429, 7.155, 13.586], [10.361, 4.505, 14.22], [3.139, 10.346, 10.212], [10.114, 2.34, 11.519], [6.136, 1.59, 9.276], [7.073, 1.446, 6.355], [10.377, 5.223, 7.849], [4.625, 1.343, 8.552], [3.629, 8.592, 6.208], [6.721, 4.877, 11.634], [6.535, 8.962, 6.204], [9.963, 1.967, 6.627], [4.356, 5.309, 8.468], [9.115, 4.198, 17.334], [9.2, 5.596, 5.529], [2.416, 2.812, 11.55], [0.808, 9.722, 13.179], [3.886, 9.286, 11.153], [9.426, 9.971, 9.044], [1.372, 5.433, 5.576], [4.016, 4.548, 5.457], [2.956, 5.472, 7.67], [5.168, 4.098, 7.744], [2.117, 0.875, 8.074], [8.001, 6.769, 16.629], [3.246, 7.139, 5.637], [9.157, 5.873, 8.702], [2.96, 0.29, 14.624], [4.321, 7.381, 23.543], [0.875, 3.796, 19.922], [0.823, 10.195, 23.498], [6.48, 5.5, 13.452], [9.982, 6.811, 19.278], [0.823, 3.575, 22.008], [4.323, 8.827, 22.021], [6.39, 3.771, 17.343], [6.075, 4.99, 21.526], [2.581, 4.786, 19.285], [8.102, 1.978, 15.976], [8.362, 9.449, 12.079], [4.322, 3.574, 22.01], [7.677, 9.226, 19.794], [8.794, 8.698, 15.122], [6.075, 10.24, 21.536], [0.822, 4.941, 23.483], [7.82, 10.194, 23.497], [7.825, 4.942, 23.483], [2.573, 4.989, 21.527], [8.186, 3.653, 19.736], [0.238, 7.055, 16.242], [2.768, 9.962, 19.421], [7.82, 2.137, 23.539], [4.896, 1.948, 13.682], [7.82, 7.382, 23.541], [3.078, 3.743, 17.479], [6.072, 6.237, 23.113], [5.922, 10.12, 19.286], [4.321, 2.135, 23.541], [0.823, 8.828, 22.023], [3.993, 9.944, 16.278], [6.299, 1.457, 15.033], [2.573, 2.46, 21.726], [9.573, 7.714, 21.731], [7.822, 8.828, 22.022], [9.571, 10.241, 21.541], [8.101, 2.474, 18.082], [6.072, 7.714, 21.73], [2.572, 10.241, 21.538], [9.572, 6.235, 23.113], [9.571, 0.993, 23.122], [2.572, 6.236, 23.113], [0.879, 9.109, 19.767], [9.785, 4.866, 19.306], [0.822, 2.137, 23.538], [9.502, 9.841, 19.334], [6.072, 0.989, 23.12], [0.108, 7.384, 12.783], [1.003, 7.367, 18.15], [7.588, 4.277, 14.667], [4.752, 1.44, 16.453], [2.467, 9.368, 17.519], [3.97, 0.929, 18.969], [5.506, 5.972, 15.235], [9.572, 2.462, 21.727], [4.326, 10.193, 23.495], [2.897, 2.469, 10.064], [4.324, 4.94, 23.483], [5.883, 10.091, 14.958], [2.688, 6.734, 18.98], [9.612, 8.826, 17.604], [9.138, 2.778, 14.314], [9.573, 4.989, 21.525], [6.071, 2.461, 21.727], [7.821, 3.576, 22.008], [2.573, 7.715, 21.731], [4.243, 3.702, 19.812], [4.745, 2.731, 18.086], [2.572, 0.992, 23.121], [6.485, 1.463, 18.73], [0.822, 7.381, 23.542], [0.931, 5.649, 13.239], [10.139, 1.587, 12.964], [8.919, 8.3, 13.291], [7.57, 4.916, 16.449], [0.498, 1.354, 10.446], [0.914, 3.408, 11.681], [4.342, 8.954, 19.918], [8.877, 3.474, 11.884], [0.96, 5.246, 17.931], [2.512, 1.502, 12.573], [1.24, 4.155, 16.066], [3.817, 6.511, 14.603], [7.573, 1.574, 13.41], [7.527, 0.505, 11.839], [6.42, 8.069, 15.562], [2.258, 5.601, 14.675], [9.453, 1.123, 18.65], [0.508, 2.089, 15.245], [1.124, 0.849, 13.958], [4.079, 8.178, 15.308]]}, "structure_after_r2SCAN": {"cell_angstrom": [10.5, 10.5, 29.0], "elements": "O Si Si O Si Si O O O O O O O O Si Si O Si O O Si O Si O O O O O O O O O Si Si Si Si O Si O O O O O O O O O Si Si Si O O Si O Si Si Si O O Si O Si O O O O O O O O Si O O O O Hf O Hf Hf O O Hf O O Hf O O O O O O O O O Hf O O O O Hf Hf O Hf Hf Hf O O Hf O Hf O O Hf Hf Hf O Hf O Hf Hf O Hf O O O O O O O O O O O O Hf O O Hf O O Hf Hf O O Ga O Ga Ga O O O O O O Sm Ga O Ga Sm O O O Ga O", "tags": "00111101010010011110101010000111100000111001111110000100010111100000100121211221211121122222111212121221122221222221121211111112212111122221121211111111111111111111", "positions_angstrom": [[3.792, 8.636, 7.844], [7.759, 6.128, 6.111], [9.732, 0.924, 9.435], [4.485, 10.127, 12.382], [10.449, 8.705, 9.079], [1.117, 8.553, 12.03], [2.529, 9.743, 5.915], [4.07, 5.285, 10.056], [0.84, 8.974, 7.718], [9.662, 7.32, 9.174], [9.82, 1.981, 8.247], [0.315, 0.647, 6.227], [0.702, 8.833, 10.495], [5.934, 2.507, 5.821], [5.158, 8.145, 8.586], [3.823, 0.816, 13.268], [8.714, 1.427, 10.606], [3.19, 1.103, 9.223], [5.63, 9.235, 17.353], [5.305, 6.587, 8.203], [9.425, 7.65, 16.222], [7.894, 6.068, 7.722], [3.496, 5.364, 11.568], [7.062, 10.428, 5.775], [6.7, 3.0, 9.869], [6.581, 5.103, 5.663], [7.075, 1.338, 7.973], [5.059, 8.904, 5.538], [7.426, 7.683, 5.702], [4.907, 8.404, 10.196], [2.742, 8.357, 11.895], [6.211, 0.53, 10.485], [7.698, 3.949, 10.732], [0.003, 4.905, 6.25], [1.467, 10.311, 7.0], [2.9, 5.617, 6.044], [6.392, 8.9, 7.843], [5.436, 4.038, 6.128], [3.435, 3.834, 12.132], [1.972, 5.872, 11.64], [8.686, 4.88, 9.851], [0.161, 3.307, 6.097], [8.515, 2.015, 5.924], [4.48, 6.123, 12.664], [7.46, 7.053, 13.481], [10.32, 4.458, 14.071], [3.131, 10.327, 10.189], [10.092, 2.276, 11.448], [6.126, 1.574, 9.262], [7.073, 1.446, 6.355], [10.377, 5.223, 7.849], [4.625, 1.343, 8.552], [3.629, 8.592, 6.208], [6.687, 4.83, 11.581], [6.535, 8.962, 6.204], [9.963, 1.967, 6.627], [4.356, 5.309, 8.468], [9.246, 4.048, 17.184], [9.2, 5.596, 5.529], [2.38, 2.799, 11.502], [0.783, 9.652, 13.15], [3.873, 9.268, 11.132], [9.393, 9.937, 8.985], [1.372, 5.433, 5.576], [4.016, 4.548, 5.457], [2.956, 5.472, 7.67], [5.168, 4.098, 7.744], [2.117, 0.875, 8.074], [8.118, 6.625, 16.517], [3.246, 7.139, 5.637], [9.157, 5.873, 8.702], [2.938, 0.285, 14.562], [4.421, 7.212, 23.39], [0.974, 3.64, 19.771], [0.924, 10.027, 23.345], [6.445, 5.448, 13.39], [10.038, 6.696, 19.138], [0.923, 3.407, 21.855], [4.424, 8.658, 21.868], [6.475, 3.684, 17.243], [6.175, 4.822, 21.373], [2.682, 4.677, 19.164], [8.12, 1.888, 15.857], [8.327, 9.366, 11.988], [4.422, 3.406, 21.857], [7.76, 9.075, 19.626], [8.882, 8.579, 15.012], [6.175, 10.072, 21.383], [0.922, 4.772, 23.33], [7.921, 10.026, 23.344], [7.925, 4.773, 23.33], [2.673, 4.82, 21.374], [8.29, 3.501, 19.588], [0.333, 6.892, 16.106], [2.855, 9.839, 19.296], [7.92, 1.968, 23.386], [4.863, 1.962, 13.616], [7.92, 7.213, 23.388], [3.184, 3.673, 17.368], [6.172, 6.068, 22.96], [6.012, 10.002, 19.163], [4.421, 1.966, 23.388], [0.923, 8.66, 21.87], [4.002, 9.908, 16.179], [6.301, 1.432, 14.925], [2.674, 2.292, 21.572], [9.673, 7.546, 21.578], [7.923, 8.659, 21.869], [9.672, 10.072, 21.388], [8.195, 2.319, 17.953], [6.172, 7.545, 21.577], [2.672, 10.073, 21.385], [9.672, 6.067, 22.96], [9.671, 0.825, 22.969], [2.672, 6.068, 22.96], [0.967, 8.952, 19.632], [9.884, 4.747, 19.191], [0.923, 1.968, 23.384], [9.589, 9.682, 19.192], [6.172, 0.821, 22.967], [0.094, 7.332, 12.673], [1.092, 7.26, 18.034], [7.556, 4.194, 14.579], [4.77, 1.384, 16.334], [2.51, 9.233, 17.403], [4.038, 0.803, 18.812], [5.431, 5.932, 15.114], [9.672, 2.293, 21.574], [4.427, 10.024, 23.342], [2.89, 2.464, 10.03], [4.424, 4.772, 23.33], [5.89, 10.072, 14.84], [2.783, 6.632, 18.866], [9.73, 8.685, 17.456], [9.13, 2.726, 14.204], [9.673, 4.82, 21.372], [6.171, 2.293, 21.574], [7.921, 3.408, 21.855], [2.673, 7.546, 21.578], [4.333, 3.56, 19.696], [4.831, 2.639, 17.968], [2.672, 0.823, 22.968], [6.565, 1.334, 18.567], [0.923, 7.213, 23.389], [0.896, 5.599, 13.101], [10.123, 1.509, 12.88], [8.922, 8.218, 13.18], [7.689, 4.791, 16.367], [0.491, 1.28, 10.4], [0.87, 3.369, 11.601], [4.434, 8.832, 19.768], [8.858, 3.413, 11.833], [1.047, 5.162, 17.871], [2.482, 1.482, 12.509], [1.265, 4.102, 15.944], [3.781, 6.533, 14.44], [7.555, 1.518, 13.301], [7.517, 0.434, 11.77], [6.447, 8.01, 15.512], [2.249, 5.582, 14.486], [9.532, 0.959, 18.509], [0.465, 2.019, 15.15], [1.093, 0.782, 13.894], [4.057, 8.181, 15.158]]}, "notes_on_the_results": {"known_limit": "Where our DFT code holds a lanthanide's 4f shell in the core, it uses pslibrary's PAW files with an added f projector. That projector was set by agreement with VASP, so a repeat in VASP isn't wholly independent. "}, "run_times": ["melt and quench of 2 cells with the learned potential PET-MAD, 64 runs (164 atoms): 2,119 to 5,181 s each on 4 vCPUs (AMD EPYC, Intel Xeon).", "r²SCAN relaxation in our DFT code, 128 runs (164 atoms): 123 to 855 s each on 16 vCPUs (AMD EPYC, Intel Xeon).", "HSE06 single point in our DFT code, 4 runs (164 atoms): 440 to 937 s each on 16 vCPUs (AMD EPYC, Intel Xeon)."]}